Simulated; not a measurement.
{"formula": "Cu2SnSeS2", "space_group": "Cmc2_1", "property": "Seebeck coefficient against doping and temperature", "of": {"carriers": "electrons"}, "method": {"name": "Boltzmann equation at a constant relaxation time, on r²SCAN's bands with spin–orbit coupling", "program": "The DFT code and BoltzTraP2 26.3.1", "known_error": "In our tests on six undoped semimetals at 300 K, it had the wrong sign in four, and missed the measured coefficients by 9 to 177 μV/K. In later tests with the DFT code on ScAs and WSi₂, whose bands overlap by over 1 eV, it had the right signs, and missed their small coefficients by up to 7 μV/K. In our tests on 18 doped crystals with gaps under 1 eV in r²SCAN, it missed 76 measured coefficients by 24 μV/K in the median, and nine in ten by under 100."}, "notes": ["BoltzTraP2 interpolated the bands from 160 k-points that symmetry leaves distinct, and misses further points near the edges by about 2 meV.", "The undoped values hang on the gap, and the coefficient above all on the assumption that electrons and holes have the same relaxation time.", "Each mass is that of one parabolic band with as many electrons and the same conductivity or Seebeck coefficient. Those are of the electrons alone, and count the undoped crystal's own among them.", "The values without an axis are for grains of all orientations side by side.", "While one sign of carrier conducts, the coefficient depends on how the relaxation time changes with energy, and not on its length. The second set of values has scattering in proportion to the density of states, which in doped crystals missed measurements by more, nearly always falling short, and sometimes had the wrong sign.", "Doping only moves the Fermi level in the static crystal's bands, which is crude at 10²¹ per cm³. Phonon drag and polarons are left out, and whether the crystal can be so doped or so heated isn't calculated.", "The remaining notes are on the crystal's structure and ground state.", "r²SCAN puts Cu's and Ag's filled d levels too high, so such a compound's gap is typically 0.6 to 1.1 eV too narrow, and can close."], "caution": "Some of these results are doubtful; see the notes after them.", "values": {"net_doping_per_cm3": [1e+18, 1e+19, 1e+20, 1e+21], "seebeck_coefficient_microvolt_per_K": {"300 K": [-70, -62, -66, null], "600 K": [-61, -88, -124, null], "900 K": [-64, -79, -150, -107]}, "seebeck_coefficient_with_scattering_by_density_of_states_microvolt_per_K": {"300 K": [-44, -4, 67, null], "600 K": [-31, -17, 47, null], "900 K": [-24, -19, 19, 88]}, "seebeck_coefficient_by_axis_microvolt_per_K": {"a": {"300 K": [-97, -72, -77, null], "600 K": [-108, -122, -144, null], "900 K": [-152, -160, -188, -116]}, "b": {"300 K": [-55, -57, -67, null], "600 K": [-49, -78, -127, null], "900 K": [-59, -74, -150, -111]}, "c": {"300 K": [-71, -60, -57, null], "600 K": [-47, -76, -107, null], "900 K": [-19, -35, -120, -94]}}, "conductivity_over_relaxation_time_1e18_per_ohm_m_s": {"300 K": [0.8, 1.9, 7.9, null], "600 K": [2.0, 2.4, 7.1, null], "900 K": [3.8, 4.0, 6.3, 27]}, "conductivity_over_relaxation_time_by_axis_1e18_per_ohm_m_s": {"a": {"300 K": [0.46, 1.3, 6.5, null], "600 K": [1.3, 1.7, 6.0, null], "900 K": [2.7, 2.9, 5.3, 27]}, "b": {"300 K": [0.95, 2.1, 8.1, null], "600 K": [2.2, 2.5, 7.3, null], "900 K": [4.1, 4.2, 6.6, 30]}, "c": {"300 K": [1.0, 2.4, 9.2, null], "600 K": [2.5, 2.9, 8.0, null], "900 K": [4.7, 4.8, 7.0, 26]}}, "undoped_seebeck_coefficient_microvolt_per_K": {"300 K": -61, "600 K": -57, "900 K": -63}, "undoped_seebeck_coefficient_with_scattering_by_density_of_states_microvolt_per_K": {"300 K": -53, "600 K": -32, "900 K": -25}, "undoped_seebeck_coefficient_by_axis_microvolt_per_K": {"a": {"300 K": -92, "600 K": -106, "900 K": -151}, "b": {"300 K": -44, "600 K": -45, "900 K": -57}, "c": {"300 K": -63, "600 K": -43, "900 K": -17}}, "undoped_conductivity_over_relaxation_time_1e18_per_ohm_m_s": {"300 K": 0.73, "600 K": 2.0, "900 K": 3.8}, "undoped_conductivity_over_relaxation_time_by_axis_1e18_per_ohm_m_s": {"a": {"300 K": 0.41, "600 K": 1.3, "900 K": 2.7}, "b": {"300 K": 0.88, "600 K": 2.2, "900 K": 4.1}, "c": {"300 K": 0.92, "600 K": 2.5, "900 K": 4.7}}, "undoped_carriers_of_each_sign_per_cm3": {"300 K": 2.3e+18, "600 K": 1.1e+19, "900 K": 4e+19}, "fermi_level_above_the_conduction_band_bottom_eV": {"300 K": [0.07, 0.16, 0.37, null], "600 K": [0.13, 0.16, 0.32, null], "900 K": [0.16, 0.17, 0.25, 0.48]}, "conductivity_mass_in_electron_masses": {"300 K": [0.1, 0.15, 0.35, null], "600 K": [0.18, 0.2, 0.4, null], "900 K": [0.38, 0.39, 0.52, 1.0]}, "seebeck_mass_in_electron_masses": {"300 K": [0.076, 0.099, 0.49, null], "600 K": [0.13, 0.15, 0.51, null], "900 K": [0.37, 0.39, 0.61, 1.3]}, "highest_power_factor_over_relaxation_time_1e10_W_per_m_K2_s": {"300 K": 11, "600 K": 26, "900 K": 33}, "doping_at_that_power_factor_per_cm3": {"300 K": 5e+20, "600 K": 6e+20, "900 K": 7e+20}, "seebeck_coefficient_at_that_power_factor_microvolt_per_K": {"300 K": -66, "600 K": -105, "900 K": -125}, "gap_of_these_bands_eV": 0.01}, "structure": {"cell": {"a": 11.633, "b": 6.73, "c": 6.45}, "sites": [["Cu", "8b", 0.1802, 0.1549, 0], ["Sn", "4a", 0, 0.3101, 0.4665], ["Se", "4a", 0, 0.3096, 0.8744], ["S", "8b", 0.1775, 0.1559, 0.3555]], "relaxed_in": "r²SCAN", "starting_structure": "a calculated one from the Alexandria database"}, "ground_state": {"method": "r²SCAN", "program": "dft", "energy_above_hull_meV_per_atom": 31, "magnetic_order": "none"}, "notes_on_the_results": {"notes": ["The undoped crystal's own electrons and holes change the coefficient by 10 μV/K or more up to 10¹⁸ per cm³ at 300 K, up to 10¹⁹ at 600 K and up to 10²⁰ at 900 K, and the second set's often at heavier doping and lower temperature too. Those values hang on the gap, and on giving electrons and holes the same relaxation time. r²SCAN usually makes a gap too narrow. HSE06 gives these bands a gap of 0.60 eV.", "The bands have a gap of 0.01 eV, against a gap or overlap of under 0.05 eV without spin–orbit coupling. A narrow gap or an overlap can change much with the method, and these results with it.", "Within 0.3 eV of their bottom, the conduction bands have minima at Γ (one valley).", "If the real crystal has a gap, even HSE06 may leave it too narrow or closed, since the structure was relaxed without one, which can move the bonds that set it.", "A null Seebeck coefficient at one doping is where the Fermi level would lie over 0.5 eV beyond the gap, which wasn't calculated.", "The highest power factor is sought among the dopings of 10¹⁷ to 10²¹ per cm³ that give the coefficient the carriers' own sign, and leave the Fermi level within 0.5 eV of the gap. At 300 K its coefficient is under 100 μV/K in size, so the carriers' own conduction of heat would leave a poor thermoelectric."]}, "run_times": {"this_property": ["r²SCAN+SOC single point with band energies, 4 runs (12 atoms, 192 k-points): from 55 s (bands at 25 k-points) to 1.8 min (bands at 103 k-points) on 16 vCPUs (AMD EPYC), summing to 4.9 min.", "BoltzTraP2, band interpolation and Boltzmann transport (12 atoms, 14 bands, 160 irreducible k-points): 12 s on 4 vCPUs (AMD EPYC).", "BoltzTraP2, band interpolation and search for valleys (12 atoms, 14 bands, 160 irreducible k-points): 8 s on 4 vCPUs (AMD EPYC).", "Together these used 79 vCPU-minutes."]}}